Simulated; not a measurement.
{"formula": "Li6ZnF8", "space_group": "Fm-3m", "property": "effective masses", "method": {"name": "r²SCAN without spin–orbit coupling or phonons, as the bare bands' conductivity masses, averaged over each edge's carriers at 300 K", "program": "The DFT code and BoltzTraP2 26.3.1", "known_error": "We have no test on bands as narrow as its holes', whose masses depend strongly on the functional, and whose real carriers often hop as small polarons, while in our tests the electrons' masses of 12 semiconductors were 8% off HSE06's."}, "notes": ["The distance to the next band is the least at one k-point, among the states within 0.1 eV of the edge.", "The remaining notes are on the crystal's structure and ground state.", "The gap of a halide in r²SCAN is typically 25 to 35% too narrow, by our tests."], "values": {"electron_mass_mₑ": 0.74, "electron_density_of_states_mass_mₑ": 0.73, "effective_density_of_conduction_states_at_300_K_per_cm3": 1.6e+19, "conduction_bottom_at": "Γ", "distance_to_the_next_conduction_band_eV": 3.21, "hole_mass_mₑ": 5.3, "hole_density_of_states_mass_mₑ": 18, "effective_density_of_valence_states_at_300_K_per_cm3": 1.9e+21, "valence_top_at": "Γ", "distance_to_the_next_valence_band_eV": 0.0}, "structure": {"cell": {"a": 8.158}, "sites": [["Li", "24d", 0, 0.25, 0.25], ["Zn", "4a", 0, 0, 0], ["F", "8c", 0.25, 0.25, 0.25], ["F", "24e", 0.2436, 0, 0]], "relaxed_in": "r²SCAN", "starting_structure": "a calculated one from the Alexandria database"}, "ground_state": {"method": "r²SCAN", "program": "dft", "energy_above_hull_meV_per_atom": 40, "magnetic_order": "none"}, "notes_on_the_results": {"notes": ["Two bands meet at the valence top, to within 5 meV."]}, "run_times": {"this_property": ["r²SCAN single point with band energies, 4 runs (15 atoms, 4×4×4 k-mesh): from 4 s (bands at 1 k-point) to 12 s (bands at 111 k-points) on 4 vCPUs (Intel Xeon), summing to 34 s.", "r²SCAN single point with band energies, 2 runs (15 atoms, 4×4×4 k-mesh, bands at 320 k-points): 9 to 11 s each on 16 vCPUs (Intel Xeon).", "BoltzTraP2, band interpolation and Boltzmann transport (15 atoms, 3 bands, 183 irreducible k-points): 4 s on 4 vCPUs (Intel Xeon).", "Together these used 7.9 vCPU-minutes."]}}